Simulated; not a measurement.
{"formula": "Ac2TlIn", "space_group": "Fm-3m", "property": "Bader charges", "method": {"name": "r²SCAN, with Bader's analysis of the density", "program": "our DFT code", "known_error": "In our tests on over 100 crystals, our DFT code's and VASP's mean charges of an element differed by 0.01 e in the median, and by about 0.3 e at most, in perchlorates, where our DFT code's match a calculation with all the electrons."}, "notes": ["A Bader charge is not an oxidation state: in a salt it's usually smaller, and in an alloy it also counts how the atoms share the space.", "Our own script averages the atoms' charges, and gives any maximum of the density on a bond between two like atoms of a non-metal or metalloid to those atoms.", "Electrons between the atoms, as in an electride, count as an atom's unless the density has a maximum there.", "The values leave out spin–orbit coupling."], "values": {"mean_charges_e": {"Ac": 1.35, "Tl": -1.31, "In": -1.39}, "mean_basin_volumes_Å3": {"Ac": 30.7, "Tl": 38.8, "In": 39.5}}, "structure": {"cell": {"a": 8.239}, "sites": [["Ac", "8c", 0.25, 0.25, 0.25], ["Tl", "4a", 0, 0, 0], ["In", "4b", 0.5, 0.5, 0.5]], "relaxed_in": "r²SCAN", "starting_structure": "a calculated one from the Materials Project"}, "ground_state": {"method": "r²SCAN", "program": "our DFT code", "energy_above_hull_meV_per_atom": 44, "magnetic_order": "none"}, "run_times": {"this_property": ["Our DFT code, r²SCAN single point with Bader charges (4 atoms, 12×12×12 k-mesh): 18 s on 4 vCPUs (Intel Xeon)."]}}